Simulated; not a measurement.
{"formula": "Nb2C", "space_group": "Pnma", "property": "relaxed structure and ground state", "method": {"name": "revPBE", "program": "dft", "in_general": "The crystal is relaxed with density functional theory in a plane-wave PAW code, using revPBE, a GGA functional, with spin. DFT starts from a learned potential's guess (PET-MAD or PET-OMat) where that lies near the starting structure, and from the starting structure too where the guess goes far. A few collinear magnetic orders are tried wherever a moment survives, and the relaxation keeps the starting symmetry unless such an order lowers it. All this is at 0 K, for perfectly ordered crystals, without zero-point energy, spin–orbit coupling, a Hubbard U or long-range dispersion forces.", "caveats": ["This is the form with its C ordered in Pnma. Other orderings have been reported."]}, "values": {"volume_Å3_per_atom": 14.27, "density_g_per_cm3": 7.67, "formation_energy_eV_per_atom": -0.503, "band_gap_eV": 0.0, "magnetic_order": "none"}, "structure": {"cell": {"a": 10.998, "b": 3.111, "c": 5.005}, "sites": [["Nb", "4c", 0.0453, 0.25, 0.245], ["Nb", "4c", 0.2038, 0.25, 0.7373], ["C", "4c", 0.3752, 0.25, 0.4917]], "relaxed_in": "revPBE", "starting_structure": "a calculated one from the Materials Project", "before_relaxation": {"space_group": "Pnma", "cell": {"a": 11.036, "b": 3.106, "c": 4.992}, "sites": [["Nb", "4c", 0.0463, 0.25, 0.2464], ["Nb", "4c", 0.203, 0.25, 0.7335], ["C", "4c", 0.3755, 0.25, 0.4896]]}}, "notes_on_the_results": {"notes": ["Relaxed Nb₂C: space group Pnma, 12 atoms in the primitive cell, 14.27 Å³ per atom, 7.67 g/cm³", "Neighbours: Nb1 has 3 C (2 at 2.19 and 1 at 2.21 Å) and 12 Nb at 3.02 to 3.17 Å. Nb2 has 3 C (2 at 2.19 and 1 at 2.25 Å) and 12 Nb at 3.02 to 3.17 Å. C has 6 Nb (4 at 2.19, 1 at 2.21 and 1 at 2.25 Å) [CNb₆ octahedron].", "Formation energy: −0.503 eV per atom, from bcc Nb (space group Im-3m) and graphite (space group P6_3/mmc).", "Magnetism: no moments. No lower state came from starting with parallel spins.", "Band gap (revPBE): none, as the valence and conduction bands overlap, by at least 0.60 eV. The density of states at the Fermi level, averaged over about 0.1 eV, is 0.26 per eV per atom."]}, "run_times": {"this_calculation": ["revPBE single point, 5 runs (12 atoms): from 10 s (216 k-points, spin-polarised, light settings) to 20 s (504 k-points) on 4 vCPUs (Intel Xeon), summing to 73 s.", "revPBE relaxation (12 atoms, 240 k-points, 5 steps): 18 s on 16 vCPUs (AMD EPYC).", "revPBE single point with band energies, 2 runs (12 atoms, 264 k-points): 6 s (bands at 246 k-points) and 14 s (bands at 751 k-points) on 16 vCPUs (AMD EPYC).", "revPBE single point with band energies, 2 runs (12 atoms, 264 k-points): 14 s (bands at 30 k-points) and 20 s (bands at 67 k-points) on 4 vCPUs (Intel Xeon).", "Together these used 17 vCPU-minutes."]}}